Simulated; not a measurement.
{"formula": "K2BiPuS4", "space_group": "P2/m", "property": "refractive index and optical absorption", "method": {"name": "r²SCAN+rVV10 by independent particles, moved to HSE06's gap, without excitons, local fields, phonons or spin–orbit coupling", "program": "dft", "known_error": "In our test on PbTe, whose gap spin–orbit coupling nearly closes, this method falsely made it a solar cell of 28% efficiency."}, "notes": ["Spin–orbit coupling, which is left out, splits a partly filled f shell, and may change the gap and this spectrum markedly.", "The onsets share the error of HSE06's gap. We have no test on such magnets, and in our tests on four magnetic dioxides of actinides HSE06 missed the measured gap by 0.3 eV on average.", "The remaining notes are on the crystal's structure and ground state.", "A partly filled 5f shell has several states in r²SCAN, and a calculation can end in one that is up to 0.1 eV per atom above the lowest, with another gap and another ranking of the magnetic orders.", "r²SCAN puts the filled 5f levels of plutonium too high and the empty ones too low, so the real gap may be much wider than r²SCAN's.", "The ground state's two gaps alone don't show whether spin–orbit coupling has inverted the bands.", "With spin–orbit coupling a gap in r²SCAN+rVV10 is usually too narrow, unless the bands are inverted, so it needn't be nearer the real one than the gap without.", "r²SCAN+rVV10 can choose the wrong magnetic order, or give one to a crystal that really has none."], "caution": "Some of these results are doubtful; see the notes after them.", "values": {"refractive_index_at_long_wavelengths": 2.33, "electronic_permittivity": 5.41, "refractive_index_at_589_nm": 2.44, "refractive_index_at_589_nm_by_polarisation": {"perpendicular to the ab plane": 2.28, "along a": 2.5, "along b": 2.54}, "birefringence_at_long_wavelengths": 0.206, "birefringence_at_589_nm": 0.261, "abbe_number": null, "onset_of_direct_absorption_at_1_per_μm_eV": 2.77, "onset_above_band_gap_eV": 0.35, "onset_of_direct_absorption_at_10_per_μm_eV": 4.04, "direct_absorption_at_589_nm_per_μm": 0, "efficiency_of_an_ideal_solar_cell_0.5_μm_thick_by_direct_absorption_percent": 5.7}, "structure": {"cell": {"a": 7.142, "b": 4.142, "c": 7.636, "beta": 108.17}, "sites": [["K", "1a", 0, 0, 0], ["K", "1e", 0.5, 0.5, 0], ["Bi", "1f", 0, 0.5, 0.5], ["Pu", "1g", 0.5, 0, 0.5], ["S", "2m", 0.2402, 0, 0.7112], ["S", "2n", 0.2671, 0.5, 0.2913]], "relaxed_in": "r²SCAN+rVV10", "starting_structure": "a calculated one from the Alexandria database"}, "ground_state": {"method": "r²SCAN+rVV10", "program": "dft", "energy_above_hull_meV_per_atom": 0, "magnetic_order": "antiferromagnetic"}, "notes_on_the_results": {"notes": ["Spin–orbit coupling takes much of r²SCAN+rVV10's gap, so this spectrum, which lacks it, may be far from the real one.", "Every transition is moved up by 1.44 eV, which makes the least direct gap 2.52 eV, as in HSE06. The band gap in HSE06 is 2.42 eV, and without phonons nothing is absorbed between the two.", "The transition across r²SCAN+rVV10's least direct gap is forbidden or nearly so: its Kane energy 2|p|²/m is under 0.01 eV. The first transition at that point whose mean Kane energy is 1 eV or more lies 2.08 eV higher.", "Some polarisation reaches 1 per μm at 2.71 eV, and at 3.72 eV all of them do, a spread of 1.01 eV. The first polarisation lies along b and the last perpendicular to the ab plane, 90° apart. In between, the strongest absorption falls back to 0.73 per μm, at 3.00 eV.", "Up to 10 eV, the mean ε₂, smoothed by 0.1 eV, has peaks of 12 at 6.2 eV and 4.8 at 9.7 eV.", "The mean index rises by 0.1057 from 656 to 486 nm, for an Abbe number of 13.7, which doesn't count, since the crystal absorbs at or near those wavelengths.", "Sunlight (AM1.5G) offers 7.2 mA/cm² above the band gap of 2.42 eV, of which a film 500 nm thick on a mirror, with no reflection at its front, absorbs 3.0 by direct transitions. With only the radiative loss of a perfect absorber with that gap, a film's efficiency would be 5.7%. That is as uncertain as the absorption near the edge.", "The shift exceeds the gap that it corrects, so the strength of the absorption near the edge is uncertain. Where that absorption is strong, the index is uncertain too, even at long wavelengths. In a magnet one shift for all transitions is crude, and those within an ion's own shell, which colour many such crystals, are missing. With Bi and Pu, spin–orbit coupling could lower the edge by anything from almost nothing to about 1.2 eV, and no value from this spectrum is corrected for that. If p, d or f levels of Bi and Pu form a band edge, spin–orbit coupling mixes them, which can brighten a weak or forbidden transition, though not one that parity forbids, and can shrink the spread between polarisations. r²SCAN+rVV10 misplaces the f levels of Pu, so the transitions from or to them are unreliable.", "The remaining notes are on the crystal's structure and ground state.", "The ground state's moments on plutonium are the spins alone, without the orbital moments that spin–orbit coupling brings. The real moments on plutonium, and their order, may be quite different, or they may vanish."]}, "run_times": {"this_property": ["HSE06 single point with band energies, 2 runs (16 atoms, 16 k-points, bands at 3 k-points, spin-polarised): 3.6 to 4.3 min each on 16 vCPUs.", "PBEsol+U single point, 2 runs (16 atoms, 6 k-points, spin-polarised): 18 to 20 s each on 4 vCPUs (Intel Xeon).", "PBEsol+U search for the lowest filling of the orbitals (16 atoms, 6 k-points, spin-polarised, light settings): 69 s on 4 vCPUs (Intel Xeon).", "r²SCAN+rVV10 single point with independent-particle optics, 2 runs (16 atoms, 105 k-points, spin-polarised): 54 s (1 k-point for the optics, 49 empty bands) and 12 min (101 empty bands, k·p interpolation between the k-points) on 16 vCPUs.", "Together these used 5.7 vCPU-hours."]}}